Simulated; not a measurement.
{"formula": "K4PbNp3O12", "space_group": "Im-3m", "property": "Bader charges", "method": {"name": "r²SCAN+U (U = 1 eV on Np), with Bader's analysis of the density", "program": "our DFT code", "known_error": "In our tests on over 100 crystals, our DFT code's and VASP's mean charges of an element differed by 0.01 e in the median, and by about 0.3 e at most, in perchlorates, where our DFT code's match a calculation with all the electrons."}, "notes": ["Sites are numbered by element in the order of the structure's list, and are given only where an element's atoms differ by 0.05 e or more.", "A Bader charge is not an oxidation state: in a salt it's usually smaller, and in an alloy it also counts how the atoms share the space.", "Our own script averages the atoms' charges, and gives any maximum of the density on a bond between two like atoms of a non-metal or metalloid to those atoms.", "The values leave out spin–orbit coupling.", "The remaining notes are on the crystal's structure and ground state.", "The ground state's moments on neptunium are the spins alone, without the orbital moments that spin–orbit coupling brings. The real moments on neptunium, and their order, may be quite different, or they may vanish.", "With spin–orbit coupling a gap in r²SCAN+U is usually too narrow, so it needn't be nearer the real one than the gap without.", "r²SCAN+U can choose the wrong magnetic order, or give one to a crystal that really has none."], "caution": "The crystal's structure or ground state is in some doubt; see the notes after the results.", "structure": {"cell": {"a": 8.655}, "sites": [["K", "8c", 0.25, 0.25, 0.25], ["Pb", "2a", 0, 0, 0], ["Np", "6b", 0, 0.5, 0.5], ["O", "12d", 0.25, 0, 0.5], ["O", "12e", 0.2795, 0, 0]], "relaxed_in": "r²SCAN+U (U = 1 eV on Np)", "starting_structure": "a calculated one from the Alexandria database"}, "values": {"mean_charges_e": {"K": 0.87, "Pb": 1.51, "Np": 2.82, "O": -1.12}, "charges_of_unlike_sites_e": {"O1": -1.16, "O2": -1.08}, "mean_basin_volumes_Å3": {"K": 19.0, "Pb": 19.8, "Np": 14.1, "O": 15.5}}, "ground_state": {"method": "r²SCAN+U", "program": "our DFT code", "energy_above_hull_meV_per_atom": 1, "magnetic_order": "antiferromagnetic"}, "notes_on_the_results": {"notes": ["The remaining notes are on the crystal's structure and ground state.", "The ground state's band edges weren't searched for again with spin–orbit coupling, so its gap with that may be too wide."]}, "run_times": {"this_property": ["Our DFT code, r²SCAN+U single point with Bader charges (40 atoms, 54 k-points, spin-polarised): 45 s on 16 vCPUs (Intel Xeon)."]}}